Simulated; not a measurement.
{"series": "The size of Y on a site of Co in metals", "what_changes": "the host", "about": "These values are gathered from the members' own records, and the series may have further members that aren't given here. A pair of members is compared in the methods that have both. The methods disagree on it if two put it in opposite orders, each by more than any stated margin, and it's otherwise too close to tell if one is within that margin. Signs are counted likewise. A percentage is null where the mean size is within the margin. Agreement between methods doesn't show that they're right.", "quantities": [{"quantity": "the relaxation volume, in Å³", "methods_and_checks": ["Plane-wave PAW DFT, from supercells' stresses, with each method on its own lattice. On about 4×4×4 k-points the main method (PBEsol, or RPBE in Fe, Co and Ni) missed 63 measured volumes of solutes and vacancies in elemental metals by just over 25% of their mean size on average, with every clear sign right, which narrowly fails a mark that was set beforehand. It was worst in iron and for both vacancies that were checked, whose contractions came out about twice the measured ones. No compound was checked. The series' departures from straight lines depend on the k-mesh, and are unsure."], "members": [{"member": "B20 CoSi", "PBEsol": 19.6, "r²SCAN": 20.7, "RPBE": 21.4}, {"member": "fluorite-type CoSi2", "PBEsol": 21.1, "r²SCAN": 22.7, "RPBE": 23.5}], "agreement": {"margin": 0.7, "all methods": {"on_each_member's_sign": {"agree": 2, "disagree": 0}, "on_each_pair's_order": {"agree": 1, "disagree": 0}}, "r²SCAN against PBEsol": {"on_each_member's_sign": {"agree": 2, "disagree": 0}, "on_each_pair's_order": {"agree": 1, "disagree": 0}, "mean_difference": 1.35, "mean_absolute_difference_as_percent_of_the_mean_size": 6.6, "mean_absolute_difference_in_changes_between_members_as_percent_of_their_mean_size": 33.3}, "RPBE against PBEsol": {"on_each_member's_sign": {"agree": 2, "disagree": 0}, "on_each_pair's_order": {"agree": 1, "disagree": 0}, "mean_difference": 2.1, "mean_absolute_difference_as_percent_of_the_mean_size": 10.3, "mean_absolute_difference_in_changes_between_members_as_percent_of_their_mean_size": 40.0}}}]}